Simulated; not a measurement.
{"material": "amorphous Y₀.₇Ta₀.₃O₁.₈ on 4H-SiC", "family": "amorphous insulators on GaN and silicon carbide", "design": {"channel": "4H-SiC", "host": "Y", "guest": "Ta", "share": 0.3, "nitrogen": 0}, "what": "one cell of amorphous Y₀.₇Ta₀.₃O₁.₈", "formula": "Ta11Y25O65", "method": "Quenched from the melt with the learned potential PET-MAD, which also gave the vibrations, and relaxed with its cell in r²SCAN (our DFT code). The gap with vibrations is from one snapshot, so its difference from the gap at rest is noisy. A gap is at Γ. It passes over one filled level for every 20 anions, and up to as many empty ones that are spread over fewer than ten atoms. The optical permittivity is from r²SCAN in VASP.", "check_against_measurements": {"summary": "Barriers for holes were compared with 18 photoemission values from three groups, mostly of simple oxides on GaN. A change of insulator within one group's values was 0.63 eV off, against 1.03 eV for predicting no change, but among the metal oxides alone it was hardly better than predicting no change. Barriers for electrons failed the same check (1.6 eV off, no better than no change), and oxynitrides, the interface's own dipole and the other properties are unchecked.", "properties": {"barrier for holes": {"bar": "missed, with an error in a change of 0.63 eV, where 0.5 was allowed and predicting no change gives 1.03", "least_change_taken_as_resolved": "0.65 eV"}}, "failed": {"barrier for electrons": "an error in a change of 1.63 eV, against a bar of 0.50 and 1.60 for predicting no change"}}, "known_limit": "Against 12 measured cases on GaN and SiC, ten of this method's conduction edges were within about 0.8 eV, as often high as low. MgO's was about 3 eV too low, and that of an oxide of Al and Ti 1.5 eV too high. So a change in the barrier for electrons between insulators was no better than predicting none.", "caveats": ["By our own rule, a cell is partly crystallised if its cations' strongest Bragg peak is over half a perfect crystal's. Glassy ones have 0.15 to 0.4 of it, and some lie between.", "The hybrid's gaps of these glasses can miss those of real films by about 2 eV either way. Silica's is 9.9 eV against a measured 8.9 (Afanas'ev and Stesmans, 2000), and MgO's barriers on GaN are 2.3 eV for holes and 0.1 for electrons, against a measured 1.2 and 2.8 (Supardan and colleagues, 2019)."], "quench_ps": 14.1, "partly_crystallised": false, "density_g_cm3": 6.07, "optical_permittivity_zz": 3.927, "gap_ev": {"r2scan": 3.908, "hse06": 4.934, "dielectric_dependent_pbe0": 5.727, "dielectric_dependent_pbe0_with_vibrations": 5.445}, "cations": {"Ta": {"anions_around": 5.818, "median_bond_angstrom": 1.963}, "Y": {"anions_around": 6.84, "median_bond_angstrom": 2.317}}, "largest_force_left_ev_angstrom": 0.033, "structure_from_learned_potential": {"lattice_angstrom": [[11.321, 0.0, 0.0], [0.0, 11.321, 0.0], [0.0, 0.0, 11.321]], "sites_fractional": [["O", 0.2904, 0.9295, 0.2982], ["Ta", 0.4552, 0.673, 0.0139], ["Y", 0.2164, 0.5014, 0.1854], ["Y", 0.9211, 0.5539, 0.1903], ["O", 0.9984, 0.8625, 0.0994], ["O", 0.3056, 0.5968, 0.0223], ["O", 0.187, 0.8722, 0.9693], ["Ta", 0.5785, 0.1916, 0.5955], ["Ta", 0.0118, 0.8685, 0.9377], ["Y", 0.5126, 0.593, 0.7301], ["O", 0.6798, 0.2062, 0.7367], ["O", 0.7534, 0.4694, 0.153], ["Y", 0.0121, 0.414, 0.4633], ["Y", 0.0989, 0.3404, 0.8381], ["O", 0.9896, 0.2431, 0.9574], ["O", 0.5358, 0.5479, 0.9276], ["O", 0.7613, 0.0509, 0.3245], ["O", 0.8489, 0.7206, 0.2797], ["Y", 0.7454, 0.8773, 0.6781], ["O", 0.8676, 0.4979, 0.3639], ["Y", 0.9243, 0.9022, 0.281], ["Ta", 0.7033, 0.9103, 0.9828], ["O", 0.1907, 0.3557, 0.0364], ["O", 0.5098, 0.1031, 0.441], ["O", 0.8989, 0.7711, 0.6223], ["Y", 0.6619, 0.7414, 0.2236], ["O", 0.1631, 0.6001, 0.5365], ["Y", 0.8767, 0.146, 0.8382], ["O", 0.0582, 0.406, 0.247], ["Y", 0.5648, 0.1457, 0.8879], ["O", 0.9172, 0.2639, 0.4283], ["O", 0.2528, 0.9593, 0.7418], ["Y", 0.4697, 0.5527, 0.3511], ["O", 0.4054, 0.606, 0.5353], ["O", 0.6141, 0.7759, 0.0204], ["O", 0.059, 0.7659, 0.8095], ["O", 0.3953, 0.0165, 0.9282], ["Y", 0.4258, 0.9784, 0.1582], ["O", 0.4049, 0.736, 0.8509], ["O", 0.895, 0.3227, 0.7529], ["O", 0.0674, 0.0623, 0.2496], ["O", 0.5966, 0.7617, 0.7], ["Y", 0.04, 0.9076, 0.6383], ["O", 0.1953, 0.9128, 0.5264], ["O", 0.7828, 0.0771, 0.9883], ["O", 0.4369, 0.286, 0.5679], ["Ta", 0.732, 0.1058, 0.1654], ["O", 0.0971, 0.8261, 0.3315], ["O", 0.1779, 0.3521, 0.6199], ["Ta", 0.3262, 0.2604, 0.0714], ["O", 0.6922, 0.2535, 0.4956], ["O", 0.6571, 0.0301, 0.5828], ["Y", 0.0423, 0.2291, 0.1394], ["O", 0.7674, 0.9118, 0.1432], ["O", 0.5241, 0.6041, 0.1582], ["O", 0.561, 0.3912, 0.3357], ["O", 0.7955, 0.54, 0.8429], ["O", 0.2953, 0.6546, 0.2884], ["O", 0.3806, 0.3848, 0.1746], ["Y", 0.8056, 0.6535, 0.4663], ["O", 0.4513, 0.8701, 0.5282], ["O", 0.6303, 0.9593, 0.8354], ["O", 0.0371, 0.0154, 0.8696], ["O", 0.2369, 0.1434, 0.4408], ["O", 0.9065, 0.5246, 0.5835], ["Y", 0.9392, 0.6128, 0.7405], ["Y", 0.2218, 0.6484, 0.8569], ["Y", 0.2802, 0.7591, 0.4491], ["Y", 0.5878, 0.4181, 0.0792], ["O", 0.5902, 0.0294, 0.0622], ["Ta", 0.1599, 0.006, 0.3797], ["Y", 0.191, 0.7869, 0.1659], ["O", 0.0834, 0.5255, 0.8301], ["Ta", 0.276, 0.4889, 0.5722], ["O", 0.37, 0.159, 0.2002], ["Ta", 0.2343, 0.0306, 0.8943], ["O", 0.4634, 0.1027, 0.7094], ["O", 0.3221, 0.5246, 0.7354], ["Ta", 0.5748, 0.9409, 0.4466], ["O", 0.2119, 0.1252, 0.0424], ["O", 0.8901, 0.0281, 0.6787], ["Y", 0.4173, 0.2651, 0.3582], ["O", 0.7171, 0.8503, 0.473], ["O", 0.5516, 0.8961, 0.2862], ["O", 0.6836, 0.3213, 0.9292], ["O", 0.8418, 0.85, 0.8932], ["O", 0.9934, 0.9928, 0.4597], ["O", 0.3845, 0.8069, 0.0956], ["Y", 0.454, 0.8989, 0.7427], ["O", 0.446, 0.2785, 0.9637], ["O", 0.0873, 0.6301, 0.1215], ["O", 0.2155, 0.1813, 0.81], ["Y", 0.7514, 0.3454, 0.3221], ["Y", 0.8415, 0.1113, 0.4993], ["Ta", 0.744, 0.394, 0.7918], ["O", 0.3053, 0.4256, 0.4133], ["O", 0.8545, 0.2143, 0.1785], ["O", 0.6244, 0.2266, 0.1852], ["O", 0.6276, 0.4421, 0.6855], ["O", 0.6321, 0.6432, 0.3832], ["Y", 0.2899, 0.1705, 0.6291]]}, "structure_after_r2scan": {"lattice_angstrom": [[11.216, 0.242, -0.057], [0.242, 11.776, 0.07], [-0.057, 0.07, 10.887]], "sites_fractional": [["O", 0.2763, 0.9212, 0.2767], ["Ta", 0.4641, 0.6771, 0.003], ["Y", 0.2186, 0.4793, 0.2043], ["Y", 0.9329, 0.5538, 0.2151], ["O", 0.995, 0.8194, 0.0985], ["O", 0.3111, 0.613, 0.016], ["O", 0.1819, 0.9064, 0.9941], ["Ta", 0.5704, 0.1967, 0.5969], ["Ta", 0.0195, 0.8737, 0.9443], ["Y", 0.5272, 0.6073, 0.7066], ["O", 0.6841, 0.2085, 0.7252], ["O", 0.7933, 0.4506, 0.1548], ["Y", 0.9926, 0.4133, 0.5454], ["Y", 0.087, 0.3527, 0.8586], ["O", 0.9815, 0.2447, 0.9711], ["O", 0.5444, 0.5573, 0.9121], ["O", 0.6816, 0.0679, 0.3221], ["O", 0.8366, 0.7114, 0.288], ["Y", 0.7401, 0.8865, 0.6646], ["O", 0.8767, 0.5033, 0.4032], ["Y", 0.9224, 0.8727, 0.2852], ["Ta", 0.7024, 0.9113, 0.9805], ["O", 0.194, 0.3629, 0.0351], ["O", 0.4754, 0.1091, 0.4574], ["O", 0.9119, 0.7803, 0.6236], ["Y", 0.6507, 0.7592, 0.2391], ["O", 0.1585, 0.5437, 0.5185], ["Y", 0.875, 0.159, 0.83], ["O", 0.0571, 0.3882, 0.251], ["Y", 0.5768, 0.1548, 0.893], ["O", 0.906, 0.2699, 0.4716], ["O", 0.2389, 0.992, 0.7352], ["Y", 0.4773, 0.556, 0.3407], ["O", 0.3953, 0.5938, 0.5311], ["O", 0.6275, 0.7781, 0.0163], ["O", 0.0758, 0.7711, 0.8241], ["O", 0.3782, 0.0251, 0.9285], ["Y", 0.4017, 0.9838, 0.1414], ["O", 0.4117, 0.7383, 0.8251], ["O", 0.9147, 0.3276, 0.7409], ["O", 0.0562, 0.0387, 0.2439], ["O", 0.6871, 0.7098, 0.6792], ["Y", 0.0411, 0.9157, 0.6445], ["O", 0.1932, 0.8728, 0.5283], ["O", 0.7695, 0.0829, 0.9759], ["O", 0.4244, 0.3052, 0.581], ["Ta", 0.7208, 0.1095, 0.1602], ["O", 0.0978, 0.7967, 0.3277], ["O", 0.1804, 0.3406, 0.6145], ["Ta", 0.3373, 0.2703, 0.0603], ["O", 0.6531, 0.259, 0.463], ["O", 0.6658, 0.0504, 0.5692], ["Y", 0.0399, 0.2216, 0.1577], ["O", 0.7736, 0.9255, 0.1478], ["O", 0.5426, 0.6144, 0.1514], ["O", 0.5926, 0.4116, 0.2908], ["O", 0.7984, 0.536, 0.8829], ["O", 0.3019, 0.6419, 0.2846], ["O", 0.3996, 0.3892, 0.1527], ["Y", 0.7878, 0.6574, 0.4971], ["O", 0.5047, 0.8855, 0.5737], ["O", 0.6215, 0.9518, 0.8267], ["O", 0.0287, 0.0227, 0.8701], ["O", 0.2001, 0.1057, 0.4613], ["O", 0.8658, 0.5289, 0.6452], ["Y", 0.9087, 0.6507, 0.7803], ["Y", 0.2288, 0.624, 0.8368], ["Y", 0.2302, 0.7051, 0.4544], ["Y", 0.6237, 0.4321, 0.0697], ["O", 0.5827, 0.0199, 0.0604], ["Ta", 0.153, 0.9781, 0.378], ["Y", 0.2047, 0.7629, 0.156], ["O", 0.0698, 0.535, 0.8187], ["Ta", 0.3001, 0.4483, 0.5658], ["O", 0.3916, 0.1687, 0.192], ["Ta", 0.2114, 0.0559, 0.9014], ["O", 0.4643, 0.1135, 0.7129], ["O", 0.3318, 0.5024, 0.7299], ["Ta", 0.571, 0.9632, 0.4405], ["O", 0.2125, 0.1412, 0.0541], ["O", 0.8847, 0.0359, 0.6695], ["Y", 0.4761, 0.274, 0.3303], ["O", 0.7239, 0.8708, 0.4474], ["O", 0.5225, 0.9, 0.2906], ["O", 0.7037, 0.3281, 0.9083], ["O", 0.847, 0.8561, 0.8876], ["O", 0.9817, 0.9713, 0.4536], ["O", 0.3955, 0.8088, 0.0821], ["Y", 0.4283, 0.9216, 0.7563], ["O", 0.4337, 0.2753, 0.9275], ["O", 0.0974, 0.6089, 0.1374], ["O", 0.1957, 0.1974, 0.8116], ["Y", 0.7789, 0.3573, 0.3335], ["Y", 0.837, 0.1071, 0.4816], ["Ta", 0.7656, 0.4191, 0.7789], ["O", 0.3394, 0.4147, 0.3898], ["O", 0.8509, 0.1903, 0.2189], ["O", 0.6197, 0.2349, 0.1285], ["O", 0.6363, 0.4542, 0.6751], ["O", 0.6195, 0.656, 0.3998], ["Y", 0.2826, 0.1697, 0.627]]}, "run_times": ["r²SCAN and HSE06 on the channel's crystal in our DFT code (8 atoms): 8 s on 16 vCPUs (Intel Xeon).", "melt, quench and vibrations of the glass with PET-MAD, 6 runs (101 atoms): 1,270 to 1,423 s each on 4 vCPUs (AMD EPYC).", "r²SCAN relaxation of the glass in our DFT code, 6 runs (101 atoms): 115 to 1,038 s each on 16 vCPUs (AMD EPYC, Intel Xeon).", "levels of the glass in our DFT code, once with HSE06 and twice with dielectric-dependent PBE0, 6 runs (101 atoms): 307 to 433 s each on 16 vCPUs (Intel Xeon).", "melt and quench of the insulator on the channel with PET-MAD, 10 runs (275 atoms): 508 to 1,639 s each on 16 vCPUs (AMD EPYC, Intel Xeon).", "r²SCAN relaxation of the stack in our DFT code, 10 runs (371 atoms): 217 to 518 s each on 16 vCPUs (Intel Xeon)."]}